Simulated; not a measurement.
{"formula": "LaCuOTe", "space_group": "P4/nmm", "property": "Seebeck coefficient against doping and temperature", "of": {"carriers": "electrons"}, "method": {"name": "Boltzmann equation at a constant relaxation time, on r²SCAN's bands with spin–orbit coupling", "program": "The DFT code and BoltzTraP2 26.3.1", "known_error": "In our only tests with gaps over 1 eV in r²SCAN, on three oxides and TiCoSb, whose gaps reach 2.2 eV, it fell short of all 14 measured coefficients, typically by a third. Our checks add no k-points between the lines that a note describes, so a value can occasionally be off by several times what they show, above all where many bands cross near an edge, as in a supercell."}, "notes": ["Each mass is that of one parabolic band with as many electrons and the same conductivity or Seebeck coefficient.", "The values without an axis are for grains of all orientations side by side.", "While one sign of carrier conducts, the coefficient depends on how the relaxation time changes with energy, and not on its length. The second set of values has scattering in proportion to the density of states, which in doped crystals missed measurements by more, nearly always falling short, and sometimes had the wrong sign.", "Doping only moves the Fermi level in the static crystal's bands, which is crude at 10²¹ per cm³. Phonon drag and polarons are left out, and whether the crystal can be so doped or so heated isn't calculated.", "The remaining notes are on the crystal's structure and ground state.", "r²SCAN puts Cu's and Ag's filled d levels too high, so such a compound's gap is typically 0.6 to 1.1 eV too narrow, and can close.", "With spin–orbit coupling a gap in r²SCAN is usually too narrow, so it needn't be nearer the real one than the gap without."], "structure": {"origin_choice": 2, "cell": {"a": 4.178, "c": 9.376}, "sites": [["La", "2c", 0.25, 0.25, 0.3737], ["Cu", "2a", 0.75, 0.25, 0], ["O", "2b", 0.75, 0.25, 0.5], ["Te", "2c", 0.25, 0.25, 0.8266]], "relaxed_in": "r²SCAN", "starting_structure": "a calculated one from the Materials Project"}, "values": {"net_doping_per_cm3": [1e+18, 1e+19, 1e+20, 1e+21], "seebeck_coefficient_microvolt_per_K": {"300 K": [-424, -232, -80, -63], "600 K": [-520, -325, -150, -103], "900 K": [-604, -408, -229, -136]}, "seebeck_coefficient_with_scattering_by_density_of_states_microvolt_per_K": {"300 K": [-376, -186, -47, 69], "600 K": [-462, -267, -93, 46], "900 K": [-521, -325, -139, 12]}, "seebeck_coefficient_by_axis_microvolt_per_K": {"a": {"300 K": [-425, -233, -81, -43], "600 K": [-519, -323, -147, -77], "900 K": [-593, -397, -215, -111]}, "c": {"300 K": [-422, -228, -64, -146], "600 K": [-533, -339, -191, -198], "900 K": [-697, -503, -339, -219]}}, "conductivity_over_relaxation_time_1e18_per_ohm_m_s": {"300 K": [0.059, 0.58, 5.3, 29], "600 K": [0.053, 0.53, 4.8, 28], "900 K": [0.043, 0.42, 3.9, 24]}, "conductivity_over_relaxation_time_by_axis_1e18_per_ohm_m_s": {"a": {"300 K": [0.081, 0.8, 7.4, 36], "600 K": [0.073, 0.73, 6.6, 33], "900 K": [0.058, 0.57, 5.2, 28]}, "c": {"300 K": [0.015, 0.14, 1.2, 17], "600 K": [0.013, 0.13, 1.1, 18], "900 K": [0.013, 0.13, 1.3, 16]}}, "undoped_seebeck_coefficient_microvolt_per_K": {"600 K": -187, "900 K": -127}, "undoped_seebeck_coefficient_with_scattering_by_density_of_states_microvolt_per_K": {"600 K": -370, "900 K": -284}, "undoped_seebeck_coefficient_by_axis_microvolt_per_K": {"a": {"600 K": -174, "900 K": -95}, "c": {"600 K": -347, "900 K": -481}}, "undoped_conductivity_over_relaxation_time_1e18_per_ohm_m_s": {"600 K": 1.1e-05, "900 K": 0.0015}, "undoped_conductivity_over_relaxation_time_by_axis_1e18_per_ohm_m_s": {"a": {"600 K": 1.5e-05, "900 K": 0.002}, "c": {"600 K": 2.5e-06, "900 K": 0.00036}}, "undoped_carriers_of_each_sign_per_cm3": {"600 K": 120000000000000.0, "900 K": 1.9e+16}, "fermi_level_above_the_conduction_band_bottom_eV": {"300 K": [-0.06, 0.01, 0.12, 0.38], "600 K": [-0.18, -0.06, 0.1, 0.34], "900 K": [-0.34, -0.16, 0.04, 0.29]}, "conductivity_mass_in_electron_masses": {"300 K": [0.48, 0.48, 0.53, 0.96], "600 K": [0.53, 0.54, 0.59, 1.0], "900 K": [0.66, 0.67, 0.73, 1.2]}, "seebeck_mass_in_electron_masses": {"300 K": [0.58, 0.59, 0.6, 2.1], "600 K": [0.62, 0.62, 0.66, 1.9], "900 K": [0.79, 0.8, 0.88, 1.8]}, "highest_power_factor_over_relaxation_time_1e10_W_per_m_K2_s": {"300 K": 12, "600 K": 29, "900 K": 45}, "doping_at_that_power_factor_per_cm3": {"300 K": 1e+21, "600 K": 1e+21, "900 K": 1e+21}, "seebeck_coefficient_at_that_power_factor_microvolt_per_K": {"300 K": -63, "600 K": -103, "900 K": -136}, "with_a_coefficient_of_at_least_100_microvolt_per_K": {"highest_power_factor_over_relaxation_time_1e10_W_per_m_K2_s": {"300 K": 3.9}, "doping_at_that_power_factor_per_cm3": {"300 K": 4e+19}, "seebeck_coefficient_at_that_power_factor_microvolt_per_K": {"300 K": -134}}, "gap_of_these_bands_eV": 1.32}, "ground_state": {"method": "r²SCAN", "program": "dft", "energy_above_hull_meV_per_atom": 9, "magnetic_order": "none"}, "notes_on_the_results": {"notes": ["The bands have a gap of 1.32 eV, against a gap of 1.48 eV without spin–orbit coupling. r²SCAN puts empty f bands too low and filled ones too high, so these results would be unreliable if the narrow f bands of La lay near a band edge, which this calculation doesn't tell.", "Within 0.3 eV of their bottom, the conduction bands have minima at Γ (one valley).", "The sums count the calculated bands' states within 1.2 eV of the band edges, with BoltzTraP2's limit on the Fermi function's argument (fd._FD_XMAX) set to 60. For the second set, our script finds the mean squared velocity at each energy in bins of 0.005 meV, on up to eight randomly shifted k-meshes.", "BoltzTraP2 interpolated the bands from 459 k-points that symmetry leaves distinct, and misses further points near the edges by about 1 meV. The crystal's lattice planes lie up to 9.4 Å apart, so each k-point near a band edge was put on a line of 16 across the zone, at right angles to those planes. As a check, the sums were repeated with lines of half as many, and with a Fourier series that is smoother from one line to the next, each time with other random shifts. That changes the given tables of Seebeck coefficients and conductivities by 2% or less, with a coefficient's size taken as at least 86 μV/K and at most 500.", "The undoped values hang on the gap, and the coefficient above all on the assumption that electrons and holes have the same relaxation time. At 600 and 900 K they hold only for a perfect crystal, since a real one's defects can outnumber so few carriers. At 300 K so few carriers cross the gap that they aren't given.", "The highest power factor is sought among the dopings of 10¹⁷ to 10²¹ per cm³ that give the coefficient the carriers' own sign, and leave the Fermi level within 0.5 eV of the gap. At 300, 600 and 900 K it is still rising at one of those limits. At 300 K its coefficient is under 100 μV/K in size, so the carriers' own conduction of heat would leave a poor thermoelectric."]}, "run_times": {"this_property": ["r²SCAN+SOC single point with band energies, 3 runs (8 atoms, 64 k-points): from 13 s (bands at 40 k-points) to 15 s (bands at 39 k-points) on 16 vCPUs (AMD EPYC), summing to 42 s.", "r²SCAN+SOC single point with band energies, 2 runs (8 atoms, 64 k-points, bands at 179 k-points): 2.8 to 3.6 min each on 4 vCPUs (Intel Xeon).", "BoltzTraP2, band interpolation and Boltzmann transport, 3 runs (8 atoms, 9 bands): from 11 s (247 irreducible k-points) to 16 s (459 irreducible k-points) on 4 vCPUs (Intel Xeon), summing to 41 s.", "BoltzTraP2, band interpolation and search for valleys (8 atoms, 9 bands, 107 irreducible k-points): 2 s on 4 vCPUs (Intel Xeon).", "Together these used 40 vCPU-minutes."]}}